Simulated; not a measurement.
{"formula": "Sr4LaTi5O15", "space_group": "C2/m", "property": "magnetic moments under pressure", "method": {"name": "r²SCAN+U (U = 1.4 eV on Ti), from cells of slightly less and more volume with the shape and atoms relaxed, at 0 K", "program": "dft", "known_error": "In our tests of r²SCAN on three strongly magnetic metals, the net moment's fall with pressure was within 12% of the measured one in two of them, but three times too small in YFe₂, and in 29 crystals whose d ln m/d ln V was 1 or more, another meta-GGA found no magnetic order in half, and typically differed by a factor of two in the rest."}, "notes": ["The remaining notes are on the crystal's structure and ground state.", "r²SCAN+U can choose the wrong magnetic order, or give one to a crystal that really has none."], "caution": "The crystal's structure or ground state is in some doubt; see the notes after the results.", "structure": {"cell": {"a": 16.623, "b": 5.541, "c": 6.785, "beta": 105.8}, "sites": [["Sr", "4i", 0.2002, 0, 0.8], ["Sr", "4i", 0.3995, 0, 0.5994], ["La", "2a", 0, 0, 0], ["Ti", "2c", 0, 0, 0.5], ["Ti", "4i", 0.2006, 0, 0.302], ["Ti", "4i", 0.3992, 0, 0.0995], ["O", "2b", 0, 0.5, 0], ["O", "4f", 0.25, 0.25, 0.5], ["O", "4i", 0.0988, 0, 0.3972], ["O", "4i", 0.2992, 0, 0.1959], ["O", "8j", 0.049, 0.2471, 0.7044], ["O", "8j", 0.1466, 0.2465, 0.0997]], "relaxed_in": "r²SCAN+U (U = 1.4 eV on Ti)", "starting_structure": "a calculated one from the Materials Project"}, "values": {"log_moment_slope_with_log_volume": 2.38, "hydrostatic_bulk_modulus_GPa": 189}, "ground_state": {"method": "r²SCAN+U", "program": "dft", "energy_above_hull_meV_per_atom": 2, "magnetic_order": "ferromagnetic", "kind_of_order_is_decided_in_this_method": false}, "notes_on_the_results": {"notes": ["With 2% less and more volume (steps of 0.02 in ln V), and the shape and atoms relaxed, in the same magnetic order, the pressure changes by +3.95 and −3.63 GPa, which is a bulk modulus of 189 GPa. Each 1% of volume changes a by 0.33%, b by 0.33% and c by 0.33%, and the angles too.", "The integral of the spin density's size, which is 0.05 μB per atom, changes by −5.47% when squeezed and by +4.03% when stretched, so d ln m/d ln V is 2.38. The net moment changes by −0.040 and +0.025 μB per formula unit.", "The remaining notes are on the crystal's structure and ground state.", "The magnetic order is undecided, since the lowest states are too close to rank with confidence.", "The ground state's Fermi level lies about 0.4 eV above a gap of about 2.5 eV, with 1 electron between them for every 25 atoms. A functional without exact exchange, or a high symmetry, can spread out a carrier that the real crystal traps.", "The crystal comes out as a metal with its U, which suits insulators: a U favours moments, and an order of charges or orbitals that would open a gap can be missed."]}, "run_times": {"this_property": ["r²SCAN+U relaxation in a fixed cell, 7 runs (25 atoms, 324 k-points, spin-polarised): from 53 s (2 steps) to 4.4 min (4 steps) on 16 vCPUs, summing to 17 min."]}}